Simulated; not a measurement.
{"material": "amorphous Sb₃₄Sn₈Se₅₈", "family": "selector and phase-change alloys", "design": {"base": "Se", "second": "Sb", "second_percent": 34, "third": "Sn", "third_percent": 8, "fourth": null, "fourth_percent": 0}, "nominal_atomic_percent": {"Sb": 34.0, "Se": 58.0, "Sn": 8.0}, "method": "One cell of this glass, which learned potentials quenched from the melt and DFT then relaxed. One cell's values scatter about the glass's. The melts were cooled under a load, which was chosen to bring six trial glasses near their measured densities. So fast a quench leaves more disorder than a real glass has, and the composition may really crystallise or unmix. VASP then calculated the cells in r²SCAN+rVV10 at one k-point, without spin. A cell counts as relaxed if no force is over 0.15 eV/Å. A learned potential proposes how the ions follow a strain or a field, and directions in which it slides are pinned. That can leave one cell's modulus a fifth too high. The moduli are Voigt's averages, an upper bound. Neighbours are counted within 0.4 Å of the sum of their covalent radii but not across four-membered rings, and their means are over the atoms. The mean bond length averages each kind of bond's median. The formation energy is from the elements' crystals and molecules, whose runs had their own cutoff and k-meshes, with no correction. The electrons' responses are plain r²SCAN's. The spectrum is of independent electrons on a finer mesh, with the empty bands raised by HSE06's shift. Tauc's line is fitted where α is 100,000 to 400,000 per cm. The index is at 1550 nm, from that spectrum alone. The index leaves out the defects' absorption, below the Tauc gap or under 0.25 eV in r²SCAN. A nearly gapless cell's index can be a fifth from the others'.", "check_against_measurements": {"summary": "Against measurements on chalcogenide films and glasses, this method's mean error, and its root-mean-square error in a change, were: density 3% low and 4% (32 cases, and 1 with no value); Young's modulus 14% low and 20% (32 cases); index 7% high and 11% (18 cases); dielectric constant κ 4% high and 24% (8 cases, and 2 with no value); Tauc gap 22% low and 29% (27 cases). Over amorphous materials of all sorts, they were 1% high and 2% for 50 bond lengths, and 1% high and 13% for 53 coordination numbers. Between like materials the Tauc gap did no better than predicting no change. There were too few cases to judge dielectric constant κ. No formation energy or thermal conductivity was compared.", "properties": {"density": {"bar": "met", "least_change_taken_as_resolved": "10%"}, "Young's modulus": {"bar": "missed, with an error in a change of 20%, against a bar of 13% and 44% for predicting no change", "least_change_taken_as_resolved": "22%"}, "refractive index": {"bar": "missed, with an error in a change of 11%, against a bar of 3.5% and 22% for predicting no change", "least_change_taken_as_resolved": "13%"}, "mean bond length": {"bar": "missed, with an error in a change of 2.7% among films, against a bar of 2% and 22% for predicting no change", "least_change_taken_as_resolved": "4%"}, "mean coordination number": {"bar": "missed, with an error in a change of 13% (15% among films), against a bar of 10% and 69% for predicting no change", "least_change_taken_as_resolved": "17%"}}, "failed": {"Tauc gap, between like materials": "an error in a change of 29%, against a bar of 9% and 24% for predicting no change"}}, "atoms_in_the_cell": {"Sb": 34, "Se": 58, "Sn": 8}, "density_g_per_cm3": 5.231, "youngs_modulus_gpa": 18.223, "mean_coordination": 2.6, "mean_bond_length_angstrom": 2.671, "formation_energy_ev_per_atom": -0.218, "static_dielectric_constant": 37.817, "refractive_index": 3.404, "tauc_gap_ev": 1.28, "bulk_modulus_gpa": 13.378, "shear_modulus_gpa": 7.157, "electronic_dielectric_constant": 10.799, "hse06_gap_between_levels_at_gamma_ev": 1.385, "failures": [], "structure_from_the_learned_potential": {"cubic_cell_side_angstrom": 14.414, "positions_angstrom": {"Sb": [[11.308, 2.696, 10.222], [0.62, 10.659, 5.911], [1.447, 13.33, 5.167], [7.238, 1.71, 14.016], [8.991, 11.694, 10.218], [5.184, 12.988, 10.611], [1.494, 11.21, 9.533], [2.52, 4.807, 13.609], [0.019, 8.92, 2.616], [2.695, 12.362, 2.778], [13.355, 3.622, 13.231], [11.611, 6.327, 0.457], [3.603, 1.4, 4.445], [8.817, 6.416, 11.943], [7.714, 3.398, 8.798], [12.743, 0.885, 7.469], [10.073, 10.366, 13.501], [7.727, 11.417, 5.794], [2.39, 11.612, 13.408], [7.822, 1.945, 3.511], [5.308, 7.68, 8.195], [9.037, 13.118, 1.137], [4.488, 12.3, 6.777], [7.402, 5.618, 5.194], [6.312, 9.634, 13.088], [13.618, 9.821, 12.463], [10.877, 2.087, 0.756], [3.633, 8.175, 1.179], [10.65, 9.142, 5.245], [9.422, 14.381, 7.607], [12.68, 12.873, 2.186], [1.055, 1.253, 10.346], [0.632, 7.431, 6.618], [6.219, 5.632, 0.072]], "Se": [[10.16, 0.54, 2.885], [12.226, 0.246, 9.933], [14.37, 6.711, 4.167], [2.865, 0.702, 2.036], [13.693, 3.73, 10.672], [6.687, 14.248, 1.403], [12.88, 10.484, 4.059], [1.74, 5.706, 1.59], [4.46, 7.163, 13.233], [13.814, 12.037, 8.031], [10.45, 7.423, 3.351], [0.553, 11.914, 1.386], [6.359, 11.135, 8.155], [1.724, 3.132, 4.784], [8.176, 8.249, 0.217], [2.284, 9.584, 3.723], [2.967, 10.261, 7.4], [9.03, 3.581, 5.324], [12.343, 4.434, 2.126], [9.717, 5.705, 9.587], [3.406, 6.668, 5.613], [3.011, 13.905, 9.293], [5.372, 11.226, 4.551], [7.475, 14.02, 5.87], [10.242, 11.946, 7.647], [11.183, 11.987, 11.678], [13.864, 6.17, 13.457], [5.265, 3.337, 3.804], [1.235, 2.487, 13.828], [0.8, 1.625, 7.812], [9.004, 11.338, 3.02], [8.324, 7.851, 6.322], [12.344, 10.159, 0.385], [3.353, 6.706, 9.425], [12.227, 7.935, 7.005], [2.62, 3.412, 10.575], [5.257, 10.434, 0.981], [5.44, 6.619, 2.412], [9.552, 0.789, 13.236], [5.697, 1.615, 8.368], [0.351, 8.792, 9.725], [4.591, 3.541, 0.031], [10.625, 8.34, 11.846], [8.279, 3.483, 1.47], [13.01, 0.423, 0.364], [11.562, 3.221, 7.73], [3.963, 10.773, 11.423], [0.195, 12.261, 12.079], [8.347, 14.2, 9.982], [4.745, 0.391, 12.502], [7.466, 11.988, 12.667], [6.154, 5.084, 7.449], [6.787, 3.843, 11.21], [10.349, 4.67, 13.255], [1.563, 9.144, 13.51], [6.855, 8.16, 10.245], [13.703, 14.365, 4.166], [0.184, 5.144, 7.548]], "Sn": [[2.844, 4.646, 7.601], [9.213, 8.305, 8.888], [3.241, 5.041, 3.635], [11.886, 5.519, 4.626], [7.281, 9.199, 2.61], [4.85, 2.209, 10.675], [0.337, 1.992, 2.165], [12.363, 9.879, 9.048]]}}, "structure_relaxed_by_dft": {"cubic_cell_side_angstrom": 14.533, "positions_angstrom": {"Sb": [[11.507, 2.472, 10.197], [0.516, 10.569, 5.875], [1.336, 13.21, 5.075], [7.13, 1.775, 14.475], [9.275, 11.671, 10.522], [5.287, 13.117, 10.685], [1.6, 11.2, 9.491], [2.409, 5.146, 13.464], [14.381, 8.649, 2.726], [2.606, 12.399, 2.637], [13.297, 3.646, 13.226], [11.738, 6.533, 0.242], [3.456, 1.41, 4.44], [8.796, 6.526, 12.108], [7.786, 3.345, 9.022], [13.089, 0.825, 7.439], [10.147, 10.441, 13.877], [7.849, 11.435, 5.615], [2.44, 11.765, 13.325], [7.46, 2.035, 3.867], [5.589, 8.472, 8.148], [8.986, 13.301, 1.412], [4.64, 12.652, 6.8], [7.016, 5.522, 5.659], [6.426, 9.682, 13.202], [13.598, 10.11, 12.383], [10.811, 2.082, 1.041], [3.359, 8.315, 0.967], [10.852, 9.047, 5.249], [9.753, 14.186, 7.533], [12.732, 12.944, 2.112], [1.158, 1.313, 10.506], [1.883, 7.556, 7.556], [6.081, 5.771, 0.175]], "Se": [[10.208, 0.452, 3.058], [12.579, 0.069, 9.87], [0.252, 6.81, 4.568], [2.692, 0.681, 2.013], [13.874, 3.557, 10.643], [6.588, 14.318, 1.607], [12.934, 10.545, 4.044], [1.486, 6.403, 1.071], [4.525, 7.238, 13.181], [14.016, 12.033, 7.954], [11.036, 7.305, 3.375], [0.474, 12.008, 1.226], [6.261, 11.229, 8.316], [1.497, 3.035, 4.929], [8.17, 8.367, 0.355], [2.234, 9.545, 3.452], [3.023, 10.582, 7.107], [8.746, 3.543, 5.654], [12.774, 4.617, 1.777], [9.855, 5.619, 9.894], [3.796, 6.439, 5.951], [3.046, 13.873, 9.444], [5.369, 11.741, 4.456], [7.592, 13.997, 6.045], [10.332, 11.738, 7.144], [11.327, 12.15, 12.137], [13.571, 6.19, 12.916], [5.101, 3.373, 3.931], [1.102, 2.806, 13.987], [1.018, 1.562, 7.923], [9.069, 11.358, 3.165], [8.443, 7.69, 6.328], [12.531, 10.04, 0.325], [3.591, 7.682, 9.578], [12.525, 8.101, 6.967], [2.809, 3.419, 10.589], [5.347, 10.783, 0.786], [5.201, 6.839, 2.415], [9.453, 0.871, 13.645], [5.866, 1.437, 8.662], [0.204, 8.834, 9.801], [4.321, 3.807, 0.072], [10.534, 8.531, 12.023], [8.159, 3.491, 1.797], [12.999, 0.516, 0.38], [11.728, 3.087, 7.72], [4.127, 10.872, 11.489], [0.295, 12.445, 11.894], [8.764, 14.144, 9.96], [4.76, 0.305, 12.706], [7.688, 12.036, 12.621], [6.149, 5.154, 8.084], [6.902, 3.748, 11.484], [10.099, 4.835, 13.643], [1.522, 9.35, 13.392], [7.156, 8.499, 10.204], [13.75, 14.342, 4.113], [0.778, 5.322, 8.034]], "Sn": [[2.984, 4.009, 7.265], [9.502, 8.124, 8.827], [2.652, 5.385, 3.645], [12.483, 5.324, 4.433], [6.894, 9.341, 2.578], [4.977, 2.141, 10.933], [0.201, 2.021, 2.114], [12.377, 9.942, 8.944]]}}, "run_times": ["melt and quench on a learned NEP in LAMMPS, and an anneal on PET-MAD-S 1.6, 6 runs (100 atoms): 1,000 to 1,262 s each on 4 vCPUs (AMD EPYC).", "r²SCAN+rVV10 relaxation in VASP, 6 runs (100 atoms): 497 to 1,905 s each on 16 vCPUs (AMD EPYC, Intel Xeon).", "r²SCAN response to a field in VASP, 3 runs (100 atoms): 1,797 to 2,712 s each on 16 vCPUs (AMD EPYC, Intel Xeon).", "r²SCAN+rVV10 force constants in VASP, 3 runs (100 atoms): 366 to 639 s each on 16 vCPUs (AMD EPYC, Intel Xeon).", "r²SCAN+rVV10 elastic constants in VASP, 6 runs (100 atoms): 605 to 1,393 s each on 16 vCPUs (AMD EPYC, Intel Xeon).", "HSE06 levels in VASP, 4 runs (100 atoms): 200 to 369 s each on 16 vCPUs (AMD EPYC, Intel Xeon).", "r²SCAN optical spectrum in VASP, 4 runs (100 atoms): 417 to 941 s each on 16 vCPUs (AMD EPYC).", "r²SCAN response to a field in VASP, with no result: 3,243 s on 16 vCPUs (Intel Xeon)."]}